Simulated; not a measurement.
{"material": "monolayer Bi₂Se₃ on Hf(10-10)", "family": "contacts to monolayer semiconductors", "design": {"channel": "Bi2Se3", "contact": "Hf", "face": "(10-10)"}, "system": "monolayer Bi₂Se₃ on Hf(10-10)", "channel": "Bi₂Se₃", "contact": "Hf", "contact_structure": "hcp", "contact_face": "(10-10)", "method": "One unstrained sheet on a slab of the contact, relaxed in r²SCAN+rVV10 by our DFT code, with 0.1 eV of Gaussian smearing, from a structure that the learned potential PET-MAD had chosen and relaxed. The Fermi level and the electrostatic potential are from r²SCAN+rVV10 single points in our DFT code. The work of separation is from r²SCAN+rVV10 single points on the whole and its two parts, in our DFT code. The free sheet's HSE06 band edges, from our DFT code, with spin–orbit shifts from HSE06 runs with and without the coupling in our DFT code, are placed by the electrostatic potential at the sheet's innermost atoms. The values are the cells' weighted mean. The check against measurements used spin–orbit shifts from r²SCAN+rVV10 in VASP, and wasn't repeated with the shifts that are used here.", "check_against_measurements": {"summary": "Against published spectra of 18 monolayers on clean conductors (such as those of Bruix et al.), hole barriers were 0.20 eV off (root mean square, and 0.64 at worst), and the change from one channel to another 0.13 eV off, while three monolayer transistors' electron barriers (Xing et al. and Liu et al.) were 0.16 to 0.63 eV under the calculated ones. The change from one contact to another is much less sure: in those spectra it was 0.23 eV off, no better than predicting no change (0.20), and in devices, mostly of thicker flakes that were calculated as one sheet, it was 0.34 eV off against 0.42, a gain that rests on one laboratory's series, with only 5 of 14 large calculated changes measured at half their size or more. One more measured contact gave no result, as its relaxation didn't settle. A later comparison, with one spectrum each of MoSSe, WSSe, PtTe₂, phosphorene, arsenene and PbI₂ (such as that of Sakano et al.), was worse: their hole barriers were 0.38 eV off (0.73 for phosphorene), and a change of channel 0.41 eV, against 0.73 for predicting none. Beyond those, only the dichalcogenides of Mo and W, PtSe₂, InSe and GaSe were compared. The other properties, the metallic compounds and most of the other contacts weren't.", "properties": {"electron barrier": {"bar": "missed, with an error of 0.23 eV in a change of contact in spectra, against 0.20 for predicting no change, though it met the bar in devices and, over all the spectra, for a change of channel", "least_change_taken_as_resolved": "0.45 eV"}, "hole barrier": {"bar": "missed, with an error of 0.23 eV in a change of contact in spectra, against 0.20 for predicting no change, though it met the bar in devices and, over all the spectra, for a change of channel", "least_change_taken_as_resolved": "0.45 eV"}}, "failed": {"a barrier's change between two contacts, against spectra": "an error in a change of 0.23 eV, against a bar of 0.40 and 0.20 for predicting no change, though it beat that against devices"}}, "limits": "This is an ideal, clean and static contact to an undoped sheet, unlike a metal that is evaporated straight onto one. The free sheet's edges are moved rigidly, which leaves out the contact's screening of the gap and the mixing of their states. Barriers read from transistors can be far lower. Only pure Fe, Co and Ni have spin, and no charge density wave is looked for, though a contact's free top layer can relax into one. The sheet can shift one thin slab's work function by up to about 0.3 eV.", "caution": "Some of these results are doubtful; see the notes after them.", "definitions": "The electron barrier is the sheet's conduction edge less the Fermi level, and the hole barrier the Fermi level less its valence edge. The spacing is between the two facing planes of atoms. The work of separation parts the two without letting either relax.", "free_sheet": {"structure": "quintuple layer", "lattice_A": [4.129, 4.129], "ionisation_energy_eV": 6.283, "electron_affinity_eV": 5.511}, "values": {"electron_barrier_eV": -0.526, "hole_barrier_eV": 1.298, "work_function_of_slab_underside_eV": 4.013, "vacuum_level_change_on_adding_sheet_eV": 1.103, "rigid_work_of_separation_J_per_m2": 5.66, "spacing_between_outer_planes_A": 1.47}, "cells": [{"contact_thickness": "8 planes", "contact_strains": [0.0199, 0.0047], "area_A2": 147.68, "weight": 0.5, "values": {"electron_barrier_eV": -0.532, "hole_barrier_eV": 1.303, "work_function_of_slab_underside_eV": 4.003, "vacuum_level_change_on_adding_sheet_eV": 1.108, "rigid_work_of_separation_J_per_m2": 5.663, "spacing_between_outer_planes_A": 1.469}, "largest_force_eV_per_A": 0.032, "structure_from_learned_potential": {"cell_A": [[-8.259, 0.0, 0.0], [-2.065, -17.881, 0.0], [0.0, 0.0, 33.31]], "symbols": ["Bi", "Bi", "Se", "Se", "Se", "Bi", "Bi", "Se", "Se", "Se", "Bi", "Bi", "Se", "Se", "Se", "Bi", "Bi", "Se", "Se", "Se", "Bi", "Bi", "Se", "Se", "Se", "Bi", "Bi", "Se", "Se", "Se", "Bi", "Bi", "Se", "Se", "Se", "Bi", "Bi", "Se", "Se", "Se", "Bi", "Bi", "Se", "Se", "Se", "Bi", "Bi", "Se", "Se", "Se", "Hf", "Hf", "Hf", "Hf", "Hf", "Hf", "Hf", "Hf", "Hf", "Hf", "Hf", "Hf", "Hf", "Hf", "Hf", "Hf", "Hf", "Hf", "Hf", "Hf", "Hf", "Hf", "Hf", "Hf", "Hf", "Hf", "Hf", "Hf", "Hf", "Hf", "Hf", "Hf", "Hf", "Hf", "Hf", "Hf", "Hf", "Hf", "Hf", "Hf", "Hf", "Hf", "Hf", "Hf", "Hf", "Hf", "Hf", "Hf", "Hf", "Hf", "Hf", "Hf", "Hf", "Hf", "Hf", "Hf", "Hf", "Hf", "Hf", "Hf", "Hf", "Hf", "Hf", "Hf", "Hf", "Hf", "Hf", "Hf", "Hf", "Hf", "Hf", "Hf"], "positions_A": [[-15.866, -20.951, 24.501], [-13.225, -19.563, 19.915], [-15.869, -18.467, 22.853], [-15.385, -21.669, 17.822], [-13.846, -19.881, 26.161], [-11.686, -20.927, 24.499], [-10.285, -19.447, 20.928], [-11.613, -18.277, 22.931], [-11.419, -21.652, 17.618], [-9.63, -19.974, 26.105], [-13.821, -17.308, 24.865], [-10.188, -15.047, 20.167], [-13.673, -15.162, 22.609], [-12.415, -18.106, 17.566], [-11.694, -16.111, 26.31], [-15.693, -13.788, 24.402], [-12.57, -13.099, 20.458], [-15.905, -11.429, 22.415], [-14.711, -15.494, 17.921], [-13.765, -12.298, 25.951], [-9.668, -17.296, 24.721], [-6.588, -16.992, 20.853], [-9.589, -15.025, 22.839], [-8.487, -18.104, 17.881], [-7.46, -15.85, 26.257], [-11.634, -13.741, 24.582], [-8.387, -12.802, 18.93], [-11.68, -11.628, 22.528], [-11.116, -14.12, 17.102], [-9.548, -12.429, 25.963], [-13.746, -10.229, 24.13], [-10.927, -10.955, 18.937], [-13.788, -7.769, 22.151], [-13.688, -11.882, 17.133], [-11.75, -8.914, 25.77], [-9.575, -10.24, 24.302], [-8.368, -9.854, 20.309], [-9.726, -7.854, 22.066], [-8.093, -9.875, 17.08], [-7.571, -8.857, 25.66], [-11.742, -6.679, 24.253], [-10.288, -5.755, 20.406], [-11.691, -3.948, 22.016], [-10.804, -7.766, 17.174], [-9.636, -5.553, 25.786], [-7.595, -6.629, 24.012], [-5.095, -5.681, 20.485], [-7.734, -3.925, 22.26], [-7.058, -6.463, 17.962], [-5.568, -5.603, 25.772], [-1.367, -11.952, 16.175], [-4.557, -15.9, 16.161], [-0.766, -5.99, 16.247], [-3.864, -9.943, 16.155], [-7.075, -13.788, 16.107], [0.013, -0.09, 16.05], [-3.18, -3.865, 16.054], [-6.467, -8.008, 16.028], [-5.74, -1.977, 16.069], [-1.549, -15.065, 15.035], [-3.005, -0.936, 15.081], [-1.142, -8.859, 15.035], [-4.172, -12.967, 15.04], [-7.45, -16.835, 15.551], [-0.205, -3.066, 15.1], [-3.729, -6.778, 15.049], [-6.766, -10.922, 15.021], [-6.118, -5.011, 15.544], [-8.374, -12.914, 13.387], [-3.326, -16.888, 13.387], [-7.685, -6.954, 13.387], [-2.638, -10.927, 13.387], [-5.85, -14.901, 13.387], [-6.997, -0.993, 13.387], [-1.95, -4.967, 13.387], [-5.162, -8.941, 13.387], [-4.474, -2.98, 13.387], [-8.718, -15.894, 12.411], [-1.606, -1.987, 12.411], [-8.03, -9.934, 12.411], [-2.982, -13.908, 12.411], [-6.194, -17.881, 12.411], [-7.341, -3.974, 12.411], [-2.294, -7.947, 12.411], [-5.506, -11.921, 12.411], [-4.818, -5.96, 12.411], [-7.112, -13.908, 10.585], [-8.259, 0.0, 10.585], [-6.424, -7.947, 10.585], [-9.635, -11.921, 10.585], [-4.588, -15.894, 10.585], [-5.735, -1.987, 10.585], [-8.947, -5.96, 10.585], [-3.9, -9.934, 10.585], [-3.212, -3.974, 10.585], [-7.456, -16.888, 9.644], [-8.603, -2.98, 9.644], [-6.768, -10.927, 9.644], [-9.98, -14.901, 9.644], [-2.868, -0.993, 9.644], [-6.08, -4.967, 9.644], [-9.291, -8.941, 9.644], [-4.244, -12.914, 9.644], [-3.556, -6.954, 9.644], [-5.85, -14.901, 7.873], [-6.997, -0.993, 7.873], [-5.162, -8.941, 7.873], [-8.374, -12.914, 7.873], [-3.326, -16.888, 7.873], [-4.474, -2.98, 7.873], [-7.685, -6.954, 7.873], [-2.638, -10.927, 7.873], [-1.95, -4.967, 7.873], [-6.194, -17.881, 7.0], [-7.341, -3.974, 7.0], [-5.506, -11.921, 7.0], [-8.718, -15.894, 7.0], [-1.606, -1.987, 7.0], [-4.818, -5.96, 7.0], [-8.03, -9.934, 7.0], [-2.982, -13.908, 7.0], [-2.294, -7.947, 7.0]]}, "structure_after_dft": {"cell_A": [[-8.259, 0.0, 0.0], [-2.065, -17.881, 0.0], [0.0, 0.0, 33.31]], "symbols": ["Bi", "Bi", "Se", "Se", "Se", "Bi", "Bi", "Se", "Se", "Se", "Bi", "Bi", "Se", "Se", "Se", "Bi", "Bi", "Se", "Se", "Se", "Bi", "Bi", "Se", "Se", "Se", "Bi", "Bi", "Se", "Se", "Se", "Bi", "Bi", "Se", "Se", "Se", "Bi", "Bi", "Se", "Se", "Se", "Bi", "Bi", "Se", "Se", "Se", "Bi", "Bi", "Se", "Se", "Se", "Hf", "Hf", "Hf", "Hf", "Hf", "Hf", "Hf", "Hf", "Hf", "Hf", "Hf", "Hf", "Hf", "Hf", "Hf", "Hf", "Hf", "Hf", "Hf", "Hf", "Hf", "Hf", "Hf", "Hf", "Hf", "Hf", "Hf", "Hf", "Hf", "Hf", "Hf", "Hf", "Hf", "Hf", "Hf", "Hf", "Hf", "Hf", "Hf", "Hf", "Hf", "Hf", "Hf", "Hf", "Hf", "Hf", "Hf", "Hf", "Hf", "Hf", "Hf", "Hf", "Hf", "Hf", "Hf", "Hf", "Hf", "Hf", "Hf", "Hf", "Hf", "Hf", "Hf", "Hf", "Hf", "Hf", "Hf", "Hf", "Hf", "Hf", "Hf", "Hf"], "positions_A": [[-15.935, -21.039, 24.179], [-13.367, -19.4, 19.836], [-16.005, -18.576, 22.464], [-15.437, -21.595, 17.899], [-13.903, -19.958, 25.805], [-11.741, -20.984, 24.166], [-10.304, -19.572, 20.641], [-11.651, -18.275, 22.583], [-11.557, -21.702, 17.76], [-9.683, -20.037, 25.789], [-13.855, -17.35, 24.61], [-10.102, -15.065, 20.098], [-13.755, -15.084, 22.511], [-12.277, -17.99, 17.673], [-11.75, -16.318, 26.073], [-15.726, -13.83, 24.478], [-12.486, -13.097, 20.344], [-15.961, -11.53, 22.424], [-14.66, -15.503, 17.891], [-13.788, -12.341, 25.947], [-9.674, -17.395, 24.395], [-6.729, -16.789, 20.68], [-9.595, -14.969, 22.76], [-8.446, -18.124, 17.934], [-7.482, -16.022, 26.148], [-11.702, -13.81, 24.478], [-8.266, -12.836, 18.942], [-11.729, -11.669, 22.501], [-11.097, -14.091, 17.13], [-9.633, -12.506, 25.934], [-13.812, -10.276, 24.106], [-10.825, -10.905, 18.961], [-13.886, -7.949, 21.959], [-13.665, -11.865, 17.193], [-11.802, -8.933, 25.683], [-9.621, -10.305, 24.249], [-8.217, -9.899, 20.308], [-9.809, -7.992, 21.971], [-8.069, -9.845, 17.122], [-7.635, -8.857, 25.569], [-11.827, -6.764, 24.047], [-10.293, -5.882, 20.211], [-11.679, -4.159, 21.871], [-10.809, -7.769, 17.218], [-9.724, -5.557, 25.499], [-7.685, -6.723, 23.791], [-5.173, -5.766, 20.356], [-7.782, -4.061, 21.96], [-7.075, -6.426, 17.976], [-5.648, -5.614, 25.524], [-1.336, -11.935, 16.208], [-4.533, -15.9, 16.116], [-0.726, -5.956, 16.172], [-3.838, -9.947, 16.196], [-7.097, -13.784, 16.077], [0.077, -0.044, 16.048], [-3.244, -3.919, 16.09], [-6.47, -7.952, 16.019], [-5.739, -1.972, 16.07], [-1.516, -15.04, 15.094], [-2.895, -0.978, 15.222], [-1.144, -8.855, 15.089], [-4.172, -12.946, 15.091], [-7.401, -16.899, 15.596], [-0.326, -3.029, 15.255], [-3.76, -6.796, 15.107], [-6.75, -10.909, 15.089], [-6.146, -4.949, 15.582], [-8.374, -12.914, 13.421], [-3.326, -16.888, 13.421], [-7.685, -6.954, 13.421], [-2.638, -10.927, 13.421], [-5.85, -14.901, 13.421], [-6.997, -0.993, 13.421], [-1.95, -4.967, 13.421], [-5.162, -8.941, 13.421], [-4.474, -2.98, 13.421], [-8.718, -15.894, 12.492], [-1.606, -1.987, 12.492], [-8.03, -9.934, 12.492], [-2.982, -13.908, 12.492], [-6.194, -17.881, 12.492], [-7.341, -3.974, 12.492], [-2.294, -7.947, 12.492], [-5.506, -11.921, 12.492], [-4.818, -5.96, 12.492], [-7.112, -13.908, 10.665], [-8.259, 0.0, 10.665], [-6.424, -7.947, 10.665], [-9.635, -11.921, 10.665], [-4.588, -15.894, 10.665], [-5.735, -1.987, 10.665], [-8.947, -5.96, 10.665], [-3.9, -9.934, 10.665], [-3.212, -3.974, 10.665], [-7.456, -16.888, 9.768], [-8.603, -2.98, 9.768], [-6.768, -10.927, 9.768], [-9.98, -14.901, 9.768], [-2.868, -0.993, 9.768], [-6.08, -4.967, 9.768], [-9.291, -8.941, 9.768], [-4.244, -12.914, 9.768], [-3.556, -6.954, 9.768], [-5.85, -14.901, 7.979], [-6.997, -0.993, 7.979], [-5.162, -8.941, 7.979], [-8.374, -12.914, 7.979], [-3.326, -16.888, 7.979], [-4.474, -2.98, 7.979], [-7.685, -6.954, 7.979], [-2.638, -10.927, 7.979], [-1.95, -4.967, 7.979], [-6.194, -17.881, 7.14], [-7.341, -3.974, 7.14], [-5.506, -11.921, 7.14], [-8.718, -15.894, 7.14], [-1.606, -1.987, 7.14], [-4.818, -5.96, 7.14], [-8.03, -9.934, 7.14], [-2.982, -13.908, 7.14], [-2.294, -7.947, 7.14]]}}, {"contact_thickness": "10 planes", "contact_strains": [0.0199, 0.0047], "area_A2": 147.68, "weight": 0.5, "values": {"electron_barrier_eV": -0.521, "hole_barrier_eV": 1.293, "work_function_of_slab_underside_eV": 4.023, "vacuum_level_change_on_adding_sheet_eV": 1.098, "rigid_work_of_separation_J_per_m2": 5.657, "spacing_between_outer_planes_A": 1.471}, "largest_force_eV_per_A": 0.027, "structure_from_learned_potential": {"cell_A": [[-8.259, 0.0, 0.0], [-2.065, -17.881, 0.0], [0.0, 0.0, 36.016]], "symbols": ["Bi", "Bi", "Se", "Se", "Se", "Bi", "Bi", "Se", "Se", "Se", "Bi", "Bi", "Se", "Se", "Se", "Bi", "Bi", "Se", "Se", "Se", "Bi", "Bi", "Se", "Se", "Se", "Bi", "Bi", "Se", "Se", "Se", "Bi", "Bi", "Se", "Se", "Se", "Bi", "Bi", "Se", "Se", "Se", "Bi", "Bi", "Se", "Se", "Se", "Bi", "Bi", "Se", "Se", "Se", "Hf", "Hf", "Hf", "Hf", "Hf", "Hf", "Hf", "Hf", "Hf", "Hf", "Hf", "Hf", "Hf", "Hf", "Hf", "Hf", "Hf", "Hf", "Hf", "Hf", "Hf", "Hf", "Hf", "Hf", "Hf", "Hf", "Hf", "Hf", "Hf", "Hf", "Hf", "Hf", "Hf", "Hf", "Hf", "Hf", "Hf", "Hf", "Hf", "Hf", "Hf", "Hf", "Hf", "Hf", "Hf", "Hf", "Hf", "Hf", "Hf", "Hf", "Hf", "Hf", "Hf", "Hf", "Hf", "Hf", "Hf", "Hf", "Hf", "Hf", "Hf", "Hf", "Hf", "Hf", "Hf", "Hf", "Hf", "Hf", "Hf", "Hf", "Hf", "Hf", "Hf", "Hf", "Hf", "Hf", "Hf", "Hf", "Hf", "Hf", "Hf", "Hf", "Hf", "Hf", "Hf", "Hf", "Hf", "Hf", "Hf", "Hf"], "positions_A": [[-15.922, -21.06, 27.161], [-13.294, -19.599, 22.611], [-15.921, -18.567, 25.5], [-15.392, -21.69, 20.575], [-13.908, -19.994, 28.833], [-11.749, -21.042, 27.183], [-10.342, -19.588, 23.593], [-11.669, -18.39, 25.586], [-11.414, -21.649, 20.354], [-9.678, -20.072, 28.765], [-13.864, -17.43, 27.545], [-10.246, -15.06, 22.921], [-13.751, -15.212, 25.354], [-12.427, -18.126, 20.302], [-11.733, -16.282, 29.016], [-15.735, -13.904, 27.214], [-12.589, -13.062, 23.205], [-15.974, -11.52, 25.237], [-14.701, -15.507, 20.665], [-13.821, -12.411, 28.742], [-9.714, -17.42, 27.373], [-6.644, -17.011, 23.551], [-9.64, -15.08, 25.584], [-8.488, -18.11, 20.625], [-7.507, -16.038, 28.99], [-11.696, -13.874, 27.329], [-8.377, -12.851, 21.699], [-11.731, -11.678, 25.343], [-11.115, -14.121, 19.856], [-9.626, -12.565, 28.741], [-13.816, -10.326, 26.938], [-10.903, -10.96, 21.703], [-13.873, -7.889, 24.916], [-13.679, -11.893, 19.891], [-11.829, -9.011, 28.579], [-9.637, -10.342, 27.12], [-8.339, -9.932, 23.113], [-9.783, -7.967, 24.847], [-8.088, -9.879, 19.845], [-7.637, -8.936, 28.479], [-11.808, -6.792, 27.039], [-10.333, -5.9, 23.143], [-11.724, -4.07, 24.72], [-10.796, -7.768, 19.94], [-9.712, -5.634, 28.54], [-7.66, -6.748, 26.79], [-5.138, -5.813, 23.24], [-7.798, -4.054, 24.946], [-7.073, -6.45, 20.692], [-5.631, -5.658, 28.52], [-1.356, -11.962, 18.941], [-4.549, -15.904, 18.909], [-0.775, -5.992, 18.979], [-3.86, -9.942, 18.929], [-7.073, -13.792, 18.859], [0.009, -0.1, 18.797], [-3.183, -3.874, 18.804], [-6.475, -8.015, 18.779], [-5.74, -1.988, 18.82], [-1.545, -15.069, 17.791], [-3.011, -0.937, 17.823], [-1.14, -8.866, 17.794], [-4.17, -12.966, 17.795], [-7.448, -16.844, 18.302], [-0.201, -3.07, 17.846], [-3.725, -6.787, 17.804], [-6.763, -10.926, 17.78], [-6.118, -5.022, 18.288], [-8.374, -12.914, 16.142], [-3.326, -16.888, 16.142], [-7.685, -6.954, 16.142], [-2.638, -10.927, 16.142], [-5.85, -14.901, 16.142], [-6.997, -0.993, 16.142], [-1.95, -4.967, 16.142], [-5.162, -8.941, 16.142], [-4.474, -2.98, 16.142], [-8.718, -15.894, 15.16], [-1.606, -1.987, 15.16], [-8.03, -9.934, 15.16], [-2.982, -13.908, 15.16], [-6.194, -17.881, 15.16], [-7.341, -3.974, 15.16], [-2.294, -7.947, 15.16], [-5.506, -11.921, 15.16], [-4.818, -5.96, 15.16], [-7.112, -13.908, 13.329], [-8.259, 0.0, 13.329], [-6.424, -7.947, 13.329], [-9.635, -11.921, 13.329], [-4.588, -15.894, 13.329], [-5.735, -1.987, 13.329], [-8.947, -5.96, 13.329], [-3.9, -9.934, 13.329], [-3.212, -3.974, 13.329], [-7.456, -16.888, 12.414], [-8.603, -2.98, 12.414], [-6.768, -10.927, 12.414], [-9.98, -14.901, 12.414], [-2.868, -0.993, 12.414], [-6.08, -4.967, 12.414], [-9.291, -8.941, 12.414], [-4.244, -12.914, 12.414], [-3.556, -6.954, 12.414], [-5.85, -14.901, 10.572], [-6.997, -0.993, 10.572], [-5.162, -8.941, 10.572], [-8.374, -12.914, 10.572], [-3.326, -16.888, 10.572], [-4.474, -2.98, 10.572], [-7.685, -6.954, 10.572], [-2.638, -10.927, 10.572], [-1.95, -4.967, 10.572], [-6.194, -17.881, 9.642], [-7.341, -3.974, 9.642], [-5.506, -11.921, 9.642], [-8.718, -15.894, 9.642], [-1.606, -1.987, 9.642], [-4.818, -5.96, 9.642], [-8.03, -9.934, 9.642], [-2.982, -13.908, 9.642], [-2.294, -7.947, 9.642], [-4.588, -15.894, 7.865], [-5.735, -1.987, 7.865], [-3.9, -9.934, 7.865], [-7.112, -13.908, 7.865], [-8.259, 0.0, 7.865], [-3.212, -3.974, 7.865], [-6.424, -7.947, 7.865], [-9.635, -11.921, 7.865], [-8.947, -5.96, 7.865], [-2.868, -0.993, 7.0], [-6.08, -4.967, 7.0], [-4.244, -12.914, 7.0], [-7.456, -16.888, 7.0], [-8.603, -2.98, 7.0], [-3.556, -6.954, 7.0], [-6.768, -10.927, 7.0], [-9.98, -14.901, 7.0], [-9.291, -8.941, 7.0]]}, "structure_after_dft": {"cell_A": [[-8.259, 0.0, 0.0], [-2.065, -17.881, 0.0], [0.0, 0.0, 36.016]], "symbols": ["Bi", "Bi", "Se", "Se", "Se", "Bi", "Bi", "Se", "Se", "Se", "Bi", "Bi", "Se", "Se", "Se", "Bi", "Bi", "Se", "Se", "Se", "Bi", "Bi", "Se", "Se", "Se", "Bi", "Bi", "Se", "Se", "Se", "Bi", "Bi", "Se", "Se", "Se", "Bi", "Bi", "Se", "Se", "Se", "Bi", "Bi", "Se", "Se", "Se", "Bi", "Bi", "Se", "Se", "Se", "Hf", "Hf", "Hf", "Hf", "Hf", "Hf", "Hf", "Hf", "Hf", "Hf", "Hf", "Hf", "Hf", "Hf", "Hf", "Hf", "Hf", "Hf", "Hf", "Hf", "Hf", "Hf", "Hf", "Hf", "Hf", "Hf", "Hf", "Hf", "Hf", "Hf", "Hf", "Hf", "Hf", "Hf", "Hf", "Hf", "Hf", "Hf", "Hf", "Hf", "Hf", "Hf", "Hf", "Hf", "Hf", "Hf", "Hf", "Hf", "Hf", "Hf", "Hf", "Hf", "Hf", "Hf", "Hf", "Hf", "Hf", "Hf", "Hf", "Hf", "Hf", "Hf", "Hf", "Hf", "Hf", "Hf", "Hf", "Hf", "Hf", "Hf", "Hf", "Hf", "Hf", "Hf", "Hf", "Hf", "Hf", "Hf", "Hf", "Hf", "Hf", "Hf", "Hf", "Hf", "Hf", "Hf", "Hf", "Hf", "Hf", "Hf"], "positions_A": [[-15.962, -21.073, 26.914], [-13.378, -19.423, 22.564], [-16.026, -18.614, 25.19], [-15.439, -21.599, 20.64], [-13.929, -19.987, 28.538], [-11.767, -21.02, 26.902], [-10.315, -19.615, 23.367], [-11.674, -18.32, 25.306], [-11.556, -21.707, 20.491], [-9.708, -20.069, 28.524], [-13.877, -17.389, 27.33], [-10.102, -15.089, 22.818], [-13.779, -15.115, 25.231], [-12.289, -18.007, 20.404], [-11.775, -16.355, 28.796], [-15.752, -13.869, 27.196], [-12.495, -13.128, 23.062], [-15.996, -11.561, 25.153], [-14.661, -15.502, 20.632], [-13.815, -12.379, 28.671], [-9.698, -17.436, 27.121], [-6.757, -16.819, 23.4], [-9.624, -15.008, 25.485], [-8.454, -18.138, 20.677], [-7.506, -16.062, 28.869], [-11.73, -13.847, 27.202], [-8.275, -12.846, 21.67], [-11.757, -11.701, 25.228], [-11.104, -14.095, 19.857], [-9.66, -12.546, 28.659], [-13.843, -10.311, 26.835], [-10.836, -10.923, 21.692], [-13.917, -7.974, 24.689], [-13.669, -11.868, 19.923], [-11.836, -8.968, 28.415], [-9.653, -10.343, 26.98], [-8.233, -9.911, 23.046], [-9.839, -8.018, 24.701], [-8.074, -9.852, 19.854], [-7.664, -8.898, 28.303], [-11.859, -6.797, 26.784], [-10.322, -5.906, 22.945], [-11.701, -4.184, 24.606], [-10.813, -7.774, 19.947], [-9.756, -5.592, 28.238], [-7.716, -6.758, 26.53], [-5.201, -5.785, 23.091], [-7.807, -4.101, 24.7], [-7.081, -6.437, 20.713], [-5.678, -5.647, 28.261], [-1.342, -11.942, 18.934], [-4.532, -15.912, 18.853], [-0.732, -5.954, 18.905], [-3.836, -9.951, 18.925], [-7.104, -13.792, 18.806], [0.07, -0.053, 18.784], [-3.242, -3.92, 18.826], [-6.468, -7.956, 18.752], [-5.743, -1.976, 18.801], [-1.514, -15.049, 17.827], [-2.906, -0.974, 17.937], [-1.143, -8.858, 17.82], [-4.177, -12.95, 17.821], [-7.409, -16.903, 18.356], [-0.317, -3.044, 17.966], [-3.768, -6.793, 17.84], [-6.753, -10.912, 17.82], [-6.146, -4.957, 18.342], [-8.374, -12.914, 16.158], [-3.326, -16.888, 16.158], [-7.685, -6.954, 16.158], [-2.638, -10.927, 16.158], [-5.85, -14.901, 16.158], [-6.997, -0.993, 16.158], [-1.95, -4.967, 16.158], [-5.162, -8.941, 16.158], [-4.474, -2.98, 16.158], [-8.718, -15.894, 15.227], [-1.606, -1.987, 15.227], [-8.03, -9.934, 15.227], [-2.982, -13.908, 15.227], [-6.194, -17.881, 15.227], [-7.341, -3.974, 15.227], [-2.294, -7.947, 15.227], [-5.506, -11.921, 15.227], [-4.818, -5.96, 15.227], [-7.112, -13.908, 13.4], [-8.259, 0.0, 13.4], [-6.424, -7.947, 13.4], [-9.635, -11.921, 13.4], [-4.588, -15.894, 13.4], [-5.735, -1.987, 13.4], [-8.947, -5.96, 13.4], [-3.9, -9.934, 13.4], [-3.212, -3.974, 13.4], [-7.456, -16.888, 12.5], [-8.603, -2.98, 12.5], [-6.768, -10.927, 12.5], [-9.98, -14.901, 12.5], [-2.868, -0.993, 12.5], [-6.08, -4.967, 12.5], [-9.291, -8.941, 12.5], [-4.244, -12.914, 12.5], [-3.556, -6.954, 12.5], [-5.85, -14.901, 10.654], [-6.997, -0.993, 10.654], [-5.162, -8.941, 10.654], [-8.374, -12.914, 10.654], [-3.326, -16.888, 10.654], [-4.474, -2.98, 10.654], [-7.685, -6.954, 10.654], [-2.638, -10.927, 10.654], [-1.95, -4.967, 10.654], [-6.194, -17.881, 9.756], [-7.341, -3.974, 9.756], [-5.506, -11.921, 9.756], [-8.718, -15.894, 9.756], [-1.606, -1.987, 9.756], [-4.818, -5.96, 9.756], [-8.03, -9.934, 9.756], [-2.982, -13.908, 9.756], [-2.294, -7.947, 9.756], [-4.588, -15.894, 7.97], [-5.735, -1.987, 7.97], [-3.9, -9.934, 7.97], [-7.112, -13.908, 7.97], [-8.259, 0.0, 7.97], [-3.212, -3.974, 7.97], [-6.424, -7.947, 7.97], [-9.635, -11.921, 7.97], [-8.947, -5.96, 7.97], [-2.868, -0.993, 7.136], [-6.08, -4.967, 7.136], [-4.244, -12.914, 7.136], [-7.456, -16.888, 7.136], [-8.603, -2.98, 7.136], [-3.556, -6.954, 7.136], [-6.768, -10.927, 7.136], [-9.98, -14.901, 7.136], [-9.291, -8.941, 7.136]]}}], "notes_on_the_results": {"notes": ["in the first cell, the atoms of the sheet's lowest plane lie from 1.01 to 1.87 Å over the contact's top plane, and the barriers are means over places that differ by up to 0.58 eV", "in the second cell, the atoms of the sheet's lowest plane lie from 1.01 to 1.87 Å over the contact's top plane, and the barriers are means over places that differ by up to 0.57 eV", "in the slab's own method the sheet's conduction edge lies at −0.02 eV from the Fermi level, so with 0.1 eV of smearing electrons enter that band and hold the Fermi level there; the electron barrier uses HSE06's edge with its spin–orbit shift, which lies at −0.51 eV from that one", "a negative electron barrier means that there is none, and its size is overstated, by up to 0.51 eV, since in the slab's own method, which has no spin–orbit coupling, that band begins to fill so much later", "a bond in the sheet has changed by over 10%, so the barriers only say where the free sheet's edges would lie"]}, "run_times": ["starting structure from the learned potential PET-MAD, 2 runs (122 to 140 atoms): 155 to 170 s each on 16 vCPUs (AMD EPYC).", "r²SCAN+rVV10 relaxation in our DFT code, 2 runs (122 to 140 atoms): 2,086 to 2,686 s each on 60 vCPUs (AMD EPYC).", "r²SCAN+rVV10 single point in our DFT code, 2 runs (122 to 140 atoms): 584 to 866 s each on 60 vCPUs (AMD EPYC).", "r²SCAN+rVV10 single points on the whole and its two parts in our DFT code, 2 runs (122 to 140 atoms): 614 to 714 s each on 60 vCPUs (AMD EPYC).", "HSE06 run on the free sheet of Bi₂Se₃ for its spin–orbit shifts, without the coupling, started from r²SCAN, in our DFT code (5 atoms): 58 s on 16 vCPUs (Intel Xeon).", "HSE06 run on the free sheet of Bi₂Se₃ for its spin–orbit shifts, with the coupling, started from r²SCAN, in our DFT code (5 atoms): 725 s on 16 vCPUs (Intel Xeon)."]}